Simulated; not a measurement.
{"formula": "Rb3GdI6", "space_group": "C2", "property": "Bader charges", "method": {"name": "r²SCAN+rVV10, with Bader's analysis of the density", "program": "our DFT code", "known_error": "In our tests on over 100 crystals, our DFT code's and VASP's mean charges of an element differed by 0.01 e in the median, and by about 0.3 e at most, in perchlorates, where our DFT code's match a calculation with all the electrons."}, "notes": ["A Bader charge is not an oxidation state: in a salt it's usually smaller, and in an alloy it also counts how the atoms share the space.", "Our own script averages the atoms' charges, and gives any maximum of the density on a bond between two like atoms of a non-metal or metalloid to those atoms.", "The values leave out spin–orbit coupling.", "The remaining notes are on the crystal's structure and ground state.", "The gap of a halide in r²SCAN+rVV10 is typically 25 to 35% too narrow, by our tests.", "With spin–orbit coupling a gap in r²SCAN+rVV10 is usually too narrow, so it needn't be nearer the real one than the gap without.", "r²SCAN+rVV10 can choose the wrong magnetic order, or give one to a crystal that really has none."], "caution": "The crystal's structure or ground state is in some doubt; see the notes after the results.", "structure": {"cell": {"a": 8.863, "b": 14.836, "c": 8.378, "beta": 111.33}, "sites": [["Rb", "2a", 0, 0, 0], ["Rb", "2a", 0, 0.324, 0], ["Rb", "2b", 0, 0.8481, 0.5], ["Gd", "2a", 0, 0.6598, 0], ["I", "4c", 0.1973, 0.6596, 0.7657], ["I", "4c", 0.2243, 0.8049, 0.2272], ["I", "4c", 0.2244, 0.5163, 0.2326]], "relaxed_in": "r²SCAN+rVV10", "starting_structure": "a calculated one, made by putting other elements into a structure from the Materials Project or the Crystallography Open Database and relaxing it with the learned potential PET-OMat"}, "values": {"mean_charges_e": {"Rb": 0.83, "Gd": 1.91, "I": -0.73}, "mean_basin_volumes_Å3": {"Rb": 30.3, "Gd": 18.5, "I": 57.7}}, "ground_state": {"method": "r²SCAN+rVV10", "program": "our DFT code", "energy_above_hull_meV_per_atom": 56, "magnetic_order": "ferromagnetic", "kind_of_order_is_decided_in_this_method": false}, "notes_on_the_results": {"notes": ["The basins leave out 11% of the cell, where the density is under 0.001 electrons per bohr³.", "The remaining notes are on the crystal's structure and ground state.", "Another structure of this formula, one from our own calculations in space group P-31c, lies 13 meV per atom below the crystal.", "The magnetic order is undecided, since the lowest states are too close to rank with confidence. The spins lie 8.4 Å or more apart and hardly couple, so they would be paramagnetic at all but the lowest temperatures."]}, "run_times": {"this_property": ["Our DFT code, r²SCAN+rVV10 single point with Bader charges (10 atoms, 96 k-points, spin-polarised): 2.4 min on 16 vCPUs (Intel Xeon)."]}}